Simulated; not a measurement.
{"formula": "WMoSe4", "space_group": "Cmm2", "property": "point defect", "of": {"defect": "Nb on Mo's site"}, "method": {"name": "r²SCAN+rVV10 supercell at one k-point, searched from several starting structures in PBEsol, corrected for its size, and set against HSE06's band edges", "program": "VASP 6.6.1, with our DFT code for the band edges and the permittivity, and pydefect 0.10.1 for the correction", "known_error": "Twenty-four acceptors' levels were 0.26 eV from measured ones on average, and mostly too deep; formation energies were 0.5 eV off for Schottky and Frenkel pairs, nearly all in halides, and a like calculation of neutral oxygen vacancies was 0.8 eV off."}, "notes": ["Charges from +1 to −1 were calculated, in a supercell of 48 atoms whose images lie 10.1 Å apart. There, at one mean-value k-point, away from Γ, VASP relaxed seven defect structures with PBEsol, and then, with r²SCAN+rVV10, the best at each charge that the defect held. A relaxation stops, often at its first step in the second functional, once it is predicted to gain under 4 meV more in the first or 8 meV in the second, and that gain is counted. One that runs out of steps may have up to 50 meV left. The size correction (after Kumagai and Oba) uses a static permittivity of 6.2 to 15.4 by axis.", "Where Nb has a partly filled d or f shell, its levels are less sure, since r²SCAN misplaces such a shell.", "Only the nearest neighbours are listed, so longer bonds may be left out."], "caution": "The crystal's structure or ground state is in some doubt; see the notes after the results.", "structure": {"cell": {"a": 3.311, "b": 13.329, "c": 5.713}, "sites": [["W", "2a", 0, 0, 0], ["Mo", "2b", 0, 0.5, 0.4978], ["Se", "4e", 0, 0.1247, 0.3323], ["Se", "4e", 0, 0.3756, 0.8327]], "relaxed_in": "r²SCAN+rVV10", "starting_structure": "a calculated one from the Open Quantum Materials Database"}, "values": {"host_band_gap_eV": 1.5, "stable_charges": [0, -1], "transition_levels": [{"charges": "0/-1", "above_valence_band_eV": 0.1, "below_conduction_band_eV": 1.4, "kind": "shallow acceptor"}], "formation_energy_with_fermi_level_at_valence_band_top_eV": {"0": 0.29, "-1": 0.4}, "formation_energy_with_fermi_level_in_mid_gap_eV": -0.35, "growth_for_these_energies": {"favours_the_defect": "most", "chemical_potentials_from_elements_at_0_K_eV": {"Nb": -1.6, "Mo": -0.83}, "in_equilibrium_with": ["the phases into which the crystal would decompose, in its place", "solid W₂MoSe₆ from our own calculations", "solid NbSe₂ from the Materials Project"]}}, "ground_state": {"method": "r²SCAN+rVV10", "program": "our DFT code", "energy_above_hull_meV_per_atom": 6, "magnetic_order": "none"}, "notes_on_the_results": {"notes": ["Aligned by the mean electrostatic potential, HSE06's valence-band top lies 0.20 eV below r²SCAN+rVV10's, and its conduction-band bottom 0.21 eV above r²SCAN+rVV10's, whose gap is 1.08 eV with the supercell's settings. These values leave out spin–orbit coupling, which narrows the ground state's gap by 0.04 eV. Unless it is said below, a deep level stays put while those edges move, so its depth changes by that edge's shift.", "The level (0/−1) is shallow: no deeper state of its hole was found by a search that began in PBEsol, and a hydrogen-like model with a calculated band mass of 0.96 free-electron masses binds it by roughly 0.1 eV.", "At a charge of −1, it has 6 Se at 2.59 Å, where Mo had 6 Se at 2.53 Å.", "These energies put the crystal 6 meV per atom above its competing phases of other formulas, which is within the functional's error, so it is taken as level with them, which narrows the chemical potentials' range or fixes them.", "With the Fermi level less than 1.10 eV below the conduction-band bottom its energy is below zero, so it would form until it had pushed the Fermi level back.", "The remaining notes are on the crystal's structure and ground state.", "Another structure of this formula, one from the Materials Project in space group P-6m2, lies 5 meV per atom below the crystal.", "At its size, the gap in r²SCAN+rVV10 is typically 20 to 40% too narrow, by our tests, and can be under half the real one."]}, "run_times": {"this_property": ["Our DFT code, r²SCAN single point, 2 runs (6 atoms): 8 s (80 k-points) and 12 s (360 k-points) on 4 vCPUs (AMD EPYC).", "Our DFT code, r²SCAN single point with band energies, 4 runs (6 atoms): from 9 s (80 k-points, bands at 10 k-points) to 15 s (80 k-points, bands at 100 k-points) on 4 vCPUs (AMD EPYC), summing to 47 s.", "Our DFT code, HSE06 single point with band energies (6 atoms, 144 k-points, bands at 4 k-points): 81 s on 16 vCPUs (AMD EPYC).", "Our DFT code, r²SCAN DFPT Γ-point phonons, permittivity and Born charges with their ground state (6 atoms, 144 k-points, further k-points of its own for the field's response): 37 s on 16 vCPUs (AMD EPYC).", "pydefect, finite-size charge corrections, 6 runs: 2 s each on 4 vCPUs (AMD EPYC), summing to 12 s.", "Its runs, timed or not, include those on the perfect crystal, and any on an element, but not those behind its hull of competing phases."]}}